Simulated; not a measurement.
{"formula": "TiNbO4", "space_group": "I4_1md", "property": "phonon spectrum", "method": {"name": "harmonic phonons by finite displacements in r²SCAN+U", "program": "Our DFT code for the forces and phonopy 4.13 for the interpolation, with our own scripts for the force constants and sums", "known_error": "In our tests of r²SCAN, 11 of 136 crystals with a measured structure had an imaginary mode, and in 7 crystals whose lowest mode was at 20i to 73i cm⁻¹, VASP's lay within 9 cm⁻¹ of it."}, "notes": ["The force constants are from frozen waves at 6 distinct wavevectors, on a superlattice that is at least 11 Å across.", "Its magnetic state has less symmetry than its space group, as has any distortion that comes with it, which can split modes, and where it makes two kinds of one named point, the softer is listed.", "The LO–TO splitting is from Born charges and ε∞ found by perturbation theory in our DFT code with PBEsol+U, on the crystal as relaxed in PBEsol+U, with a U of 4 eV on Ti, so the longitudinal modes and the highest frequency are less sure than the rest.", "The zone's boundary is listed only where a wave doubles the cell.", "A negative frequency is an imaginary one.", "Wavevectors q are in the reciprocal axes of the conventional cell.", "The remaining notes are on the crystal's structure and ground state.", "r²SCAN+U can choose the wrong magnetic order, or give one to a crystal that really has none.", "A U can give moments to a compound with one d electron that really has none, as it does the metal SrVO₃, and VO₂, whose ions really pair."], "caution": "Some of these results are doubtful; see the notes after them.", "structure": {"cell": {"a": 6.682, "c": 6.128}, "sites": [["Ti", "4a", 0, 0, 0], ["Nb", "4a", 0, 0, 0.4877], ["O", "8b", 0, 0.1986, 0.7403], ["O", "8b", 0, 0.2029, 0.262]], "relaxed_in": "r²SCAN+U (U = 1.4 eV on Ti)", "starting_structure": "a guess, made by putting other elements into another crystal's structure, and relaxing or resizing it with learned potentials"}, "values": {"has_imaginary_modes": true, "most_imaginary_frequency_cm-1": -18, "most_imaginary_at": "q = (1/2, 0, 1/2)", "highest_frequency_cm-1": 820, "optical_frequencies_at_gamma_cm-1": [78, 79, 134, 147, 150, 153, 215, 220, 249, 253, 256, 262, 284, 303, 332, 343, 344, 397, 409, 422, 434, 434, 450, 452, 463, 468, 470, 561, 574, 575, 632, 694, 817], "frequencies_at_zone_boundary_cm-1": {"q = (1/2, 0, 1/2)": [-18, 59, 133, 151, 164, 182, 186, 208, 211, 216, 236, 262, 274, 276, 286, 296, 301, 315, 345, 357, 383, 394, 412, 424, 442, 454, 471, 474, 479, 521, 551, 588, 658, 698, 717, 756], "q = (0, 0, 1)": [36, 38, 112, 114, 141, 142, 221, 221, 249, 250, 256, 257, 258, 265, 312, 312, 318, 321, 331, 332, 362, 367, 424, 424, 440, 442, 470, 471, 486, 488, 588, 589, 644, 646, 787, 787], "q = (1/2, 1/2, 0)": [47, 50, 133, 133, 151, 155, 173, 173, 216, 219, 253, 254, 271, 271, 287, 288, 337, 338, 362, 363, 385, 386, 416, 419, 442, 444, 482, 482, 518, 519, 538, 538, 666, 667, 805, 810]}, "dispersion_cm-1": {"(ζ, 0, 0)": {"ζ = 0": [0, 0, 0, 78, 134, 134, 147, 150, 215, 216, 238, 249, 253, 262, 284, 303, 317, 332, 343, 372, 397, 409, 422, 434, 440, 450, 457, 463, 470, 533, 561, 574, 632, 694, 792, 817], "ζ = 1/2*": [45, 59, 107, 120, 138, 156, 185, 198, 203, 222, 241, 254, 260, 272, 279, 316, 320, 339, 342, 359, 379, 399, 415, 433, 440, 449, 453, 467, 490, 517, 557, 585, 640, 679, 788, 815], "ζ = 1": [36, 38, 112, 114, 141, 142, 221, 221, 249, 250, 256, 257, 258, 265, 312, 312, 318, 321, 331, 332, 362, 367, 424, 424, 440, 442, 470, 471, 486, 488, 588, 589, 644, 646, 787, 787]}, "(ζ, ζ, 0)": {"ζ = 0": [0, 0, 0, 78, 134, 134, 147, 151, 211, 219, 238, 249, 255, 262, 284, 303, 316, 332, 343, 372, 397, 409, 422, 434, 440, 451, 456, 463, 469, 533, 561, 574, 632, 694, 792, 817], "ζ = 1/4*": [70, 97, 111, 134, 135, 139, 158, 159, 185, 196, 223, 244, 263, 269, 301, 313, 321, 335, 355, 362, 393, 398, 411, 434, 437, 447, 460, 476, 488, 534, 556, 560, 644, 683, 794, 820], "ζ = 1/2": [47, 50, 133, 133, 151, 155, 173, 173, 216, 219, 253, 254, 271, 271, 287, 288, 337, 338, 362, 363, 385, 386, 416, 419, 442, 444, 482, 482, 518, 519, 538, 538, 666, 667, 805, 810]}, "(0, 0, ζ)": {"ζ = 0": [0, 0, 0, 78, 79, 134, 147, 150, 153, 215, 220, 249, 253, 256, 262, 303, 331, 343, 344, 397, 409, 422, 434, 434, 450, 452, 463, 468, 470, 557, 574, 575, 627, 632, 722, 817], "ζ = 1/2*": [-61, -60, 128, 130, 174, 176, 187, 194, 219, 220, 222, 259, 263, 263, 283, 300, 300, 329, 330, 378, 400, 402, 403, 429, 431, 431, 469, 469, 476, 532, 585, 586, 622, 661, 726, 765], "ζ = 1": [36, 38, 112, 114, 141, 142, 221, 221, 249, 250, 256, 257, 258, 265, 312, 312, 318, 321, 331, 332, 362, 367, 424, 424, 440, 442, 470, 471, 486, 488, 588, 589, 644, 646, 787, 787]}}, "density_of_states": {"bin_width_cm-1": 50, "percent_of_modes": [1, 4, 6, 10, 10, 11, 10, 7, 11, 9, 4, 5, 1, 4, 2, 3, 1], "percent_imaginary": 0.4}, "mean_frequency_cm-1": null, "zero_point_energy_meV_per_atom": null, "vibrational_entropy_J_per_K_mol_atoms": null, "isochoric_heat_capacity_J_per_K_mol_atoms": null}, "ground_state": {"method": "r²SCAN+U", "program": "our DFT code", "energy_above_hull_meV_per_atom": 0, "magnetic_order": "antiferromagnetic"}, "notes_on_the_results": {"notes": ["There are imaginary modes at 3 of the 6 wavevectors that were calculated. The lowest calculated mode is 18i cm⁻¹ at q = (1/2, 0, 1/2). It has 85% of its kinetic energy on Nb and 12% on Ti, and moves the atoms mostly perpendicular to c. Nb moves furthest. So the crystal would probably distort at 0 K, unless zero-point motion prevents it. Heat can make such a structure stable, which harmonic phonons can't show. The interpolation between the waves goes down to 61i cm⁻¹, which may be its own error.", "The optical frequencies at Γ are without the shift of the longitudinal modes, which takes none above the highest.", "The sums over the modes don't count as values, since they need every mode to be real. With every imaginary mode, which is 0.4% of all, taken as a real one of the same size, the sums over the zone give a mean frequency of 359 cm⁻¹, a zero-point energy of 66.8 meV per atom, and at 298 K an entropy of 18.7 and a heat capacity of 19.1 J/(K·mol of atoms). The lowest gap in the spectrum runs from 589 to 620 cm⁻¹.", "The forces are those of its calculated antiferromagnetic order at 0 K.", "The dispersion's lines are in the reciprocal axes of the conventional cell, and run from Γ up to the wave that doubles the primitive cell. A point with * is interpolated, which is least sure for the lowest branches, and can make a real mode imaginary. At ζ = 0 the longitudinal modes have their shift for that direction. A mode with * that lies below the lowest calculated one may be the interpolation's own error. The moments make some equivalent directions unlike. Each line is only one of those, and its indices don't say which. Here the interpolation may well make the lowest modes too soft."]}, "run_times": {"this_property": ["Our DFT code, r²SCAN+U single point, 183 runs (spin-polarised): from 41 s (24 atoms, 180 k-points) to 9.0 min (48 atoms, 90 k-points) on 16 vCPUs, summing to 8.1 h.", "Our DFT code, PBEsol+U single point, 4 runs (24 atoms, spin-polarised): from 9 s (18 k-points, light settings) to 39 s (32 k-points) on 4 vCPUs (AMD EPYC), summing to 88 s.", "Our DFT code, PBEsol+U single point (24 atoms, 128 k-points, spin-polarised): 22 s on 16 vCPUs (AMD EPYC).", "Our DFT code, PBEsol+U search for the lowest filling of the orbitals, 2 runs (24 atoms, 16 k-points, spin-polarised, light settings): 9 to 61 s each on 4 vCPUs (AMD EPYC).", "Our DFT code, PBEsol+U relaxation (24 atoms, 32 k-points, spin-polarised, 6 steps): 16 s on 16 vCPUs (AMD EPYC).", "Our DFT code, PBEsol+U single point with band energies, 2 runs (24 atoms, 128 k-points, spin-polarised): 25 s (bands at 22 k-points) and 35 s (bands at 76 k-points) on 16 vCPUs (AMD EPYC).", "Our DFT code, PBEsol+U DFPT permittivity and Born charges with their ground state (24 atoms, 63 k-points, 256-point k-mesh for the field's response in a reduced basis, spin-polarised): 6.5 min on 32 vCPUs (AMD EPYC).", "phonopy, phonon spectrum and thermal properties from given force constants (12 atoms): 5 s on 4 vCPUs (AMD EPYC).", "phonopy, phonon density of states from given force constants (12 atoms): 3 s on 4 vCPUs (AMD EPYC).", "phonopy, phonon dispersion from given force constants (12 atoms): 2 s on 4 vCPUs (AMD EPYC).", "Together these used 134 vCPU-hours."]}}